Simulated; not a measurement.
{"material": "P6₃/mmc BN(0001) on monolayer SnS₂", "what": "A dielectric film's permittivity, and the inverse capacitance of its ideal interface, calculated in r²SCAN+rVV10", "check_against_measurements": "The interface capacitance from this method failed its check against measurements, so it is only an ideal, abrupt interface's and shouldn't be taken for a real device's. On six measured capacitors it did worse than guessing, being about 60 m²/F too low for two of amorphous Al₂O₃, for which sapphire stood in, and from 7 too low to 9 too high for the others. The permittivities were far better than guessing, but also missed the bars that were set beforehand: the static one through a few crystals with soft modes, and the electronic one narrowly.", "cell": {"method": "Both lattices are from r²SCAN+rVV10 in VASP, and the channel is strained to fit the film. This is the pair's smallest fit, whose faces needn't be those that would grow. The learned potential PET-MAD, with D3's dispersion, relaxed 32 placings and chose the endings and how the two lie, on a thicker channel that was then cut to one layer. r²SCAN+rVV10 in our DFT code then relaxed the stack to 0.01 eV/Å, within any symmetry that it nearly had, and with the channel's furthest plane of atoms held where that potential left it. The DFT runs have no spin. It wasn't searched for unstable modes, and nothing tests whether the two would react.", "film": {"bulk_lattice_lengths_A": [2.502, 2.502, 6.471], "atoms": 144, "thickness_between_outer_atoms_A": 22.9, "plane_at_the_interface_before_relaxing": "9 B and 9 N"}, "channel": {"bulk_lattice_lengths_A": [3.664, 3.664, 5.928], "atoms": 12, "thickness_between_outer_atoms_A": 2.9, "plane_at_the_interface_before_relaxing": "4 S", "strain_in_the_plane": "+2.4% and +2.4%"}, "shortest_distance_across": "3.36 Å, from the channel's S to the film's B"}, "definitions": "The permittivity is along the film's normal. For a film of thickness t, 1/C per area is t/(ε ε₀) plus this one interface's inverse capacitance, and a capacitor's other interface adds its own. t counts from where the film would begin if all its atoms had the density of its middle, and each Å by which that plane is moved into the film adds 11.29/ε m²/F. A negative value only means that the film acts thinner than t. The added oxide thickness is the same quantity in Å of SiO₂. The channel's quantum capacitance is left out, and is a further term in series, which can be far larger. Here t counts from 1.71 Å above the channel's highest atom. Our DFT code's own output counts t from the input's dielectric_boundary, midway between the two sides, so it prints another value.", "with_relaxed_ions": {"method": "r²SCAN+rVV10, on 4×4 k-points with 0.026 eV of Fermi–Dirac smearing. A charged sheet over the film draws in 3×10¹² electrons per cm², and the values come from a straight line through the potential's change in the film. The ions relax in its field, at 0 K, with the film free along its normal and in shear but clamped in its plane. Constant forces cancel those that the first relaxation left.", "program": "Our DFT code (PAW, 500 eV)", "known_error": "The permittivity was a median of 4% from measurements at room temperature, on 39 crystals, but four of the five measured above 30 came out 18 to 110% too high. The inverse capacitance failed its check, and in trials on about 40 stacks a thicker film, a tighter relaxation or an electrode's finer k-mesh moved it by up to 0.8 m²/F, but for one that then fell into another structure.", "errors_from_the_lines_bend_and_any_leak_alone": {"permittivity": 0.004, "inverse_capacitance_m2_per_F": 0.05}, "static_permittivity": 3.25, "inverse_interface_capacitance_m2_per_F": 7.7, "added_oxide_thickness_A": 2.7}, "with_frozen_ions": {"method": "r²SCAN+rVV10, on 4×4 k-points with 0.026 eV of Fermi–Dirac smearing. A charged sheet over the film draws in 3×10¹² electrons per cm², and the values come from a straight line through the potential's change in the film. The ions are frozen.", "program": "Our DFT code (PAW, 500 eV)", "known_error": "The permittivity was 5% too high on average, against 36 measured crystals. This inverse capacitance wasn't compared with measurements. A k-mesh twice as fine moved it by up to 0.3 m²/F on ten electrodes. VASP repeated it within 0.5 on five of the six stacks that had a value in both codes.", "errors_from_the_lines_bend_and_any_leak_alone": {"permittivity": 0.002, "inverse_capacitance_m2_per_F": 0.04}, "electronic_permittivity": 2.73, "inverse_interface_capacitance_m2_per_F": 8.0, "added_oxide_thickness_A": 2.8}, "bulk_crystal": {"method": "The dielectric response of the film's bulk crystal in r²SCAN+rVV10, along the film's normal, at 0 K and in a fixed cell", "program": "our DFT code", "known_error": "Against measurements, the electronic value was 5% too high on average (41 crystals). The static one was a median of 5% off (43), but up to 60% too high where a mode is soft, and over three times too high in rutile.", "pressure_at_this_lattice_GPa": -0.4, "static_permittivity": 3.34, "electronic_permittivity": 2.77}, "structure": {"about": "As relaxed above. The first 144 atoms are the film's.", "cell_in_the_plane_A": [[7.507, 0.0], [-3.753, 6.501]], "symbols": "B N B N B N B N B N B N B N B N B N B N B N B N B N B N B N B N B N B N B N B N B N B N B N B N B N B N B N B N B N B N B N B N B N B N B N B N B N B N B N B N B N B N B N B N B N B N B N B N B N B N B N B N B N B N B N B N B N B N B N B N B N B N B N B N B N B N B N B N B N B N B N B N S Sn S S Sn S S Sn S S Sn S", "positions_A": "0.00 1.44 35.12; 1.25 0.72 35.12; 1.26 0.73 31.84; 0.01 1.45 31.84; 0.01 1.45 28.56; 1.26 0.73 28.56; 1.25 0.72 25.29; 0.00 1.45 25.29; -0.01 1.44 22.02; 1.25 0.72 22.02; 1.24 0.72 18.76; -0.01 1.44 18.76; -0.01 1.44 15.49; 1.24 0.72 15.49; 1.24 0.72 12.21; -0.01 1.44 12.23; -1.25 3.61 35.12; 0.00 2.89 35.12; 0.01 2.89 31.84; -1.25 3.62 31.84; -1.25 3.62 28.56; 0.01 2.89 28.56; 0.00 2.89 25.29; -1.25 3.61 25.29; -1.26 3.61 22.02; -0.01 2.89 22.02; -0.01 2.89 18.76; -1.26 3.61 18.76; -1.26 3.61 15.49; -0.01 2.88 15.49; -0.01 2.88 12.21; -1.26 3.61 12.20; -2.50 5.78 35.12; -1.25 5.06 35.12; -1.25 5.06 31.84; -2.50 5.78 31.84; -2.50 5.78 28.56; -1.25 5.06 28.56; -1.25 5.06 25.29; -2.50 5.78 25.29; -2.51 5.78 22.02; -1.26 5.05 22.02; -1.26 5.05 18.76; -2.51 5.77 18.76; -2.51 5.77 15.49; -1.26 5.05 15.49; -1.26 5.05 12.21; -2.51 5.77 12.20; 2.50 1.44 35.12; 3.75 0.72 35.12; 3.76 0.73 31.84; 2.51 1.45 31.84; 2.51 1.45 28.56; 3.76 0.73 28.56; 3.75 0.72 25.29; 2.50 1.45 25.29; 2.50 1.44 22.02; 3.75 0.72 22.02; 3.74 0.72 18.76; 2.49 1.44 18.76; 2.49 1.44 15.49; 3.74 0.72 15.49; 3.74 0.72 12.23; 2.49 1.44 12.20; 1.25 3.61 35.12; 2.50 2.89 35.12; 2.51 2.89 31.84; 1.26 3.62 31.84; 1.26 3.62 28.56; 2.51 2.89 28.56; 2.50 2.89 25.29; 1.25 3.61 25.29; 1.25 3.61 22.02; 2.50 2.89 22.02; 2.49 2.89 18.76; 1.24 3.61 18.76; 1.24 3.61 15.49; 2.49 2.88 15.49; 2.49 2.88 12.20; 1.24 3.61 12.20; 0.00 5.78 35.12; 1.25 5.06 35.12; 1.26 5.06 31.84; 0.01 5.78 31.84; 0.01 5.78 28.56; 1.26 5.06 28.56; 1.25 5.06 25.29; 0.00 5.78 25.29; -0.01 5.78 22.02; 1.25 5.05 22.02; 1.24 5.05 18.76; -0.01 5.77 18.76; -0.01 5.77 15.49; 1.24 5.05 15.49; 1.24 5.05 12.23; -0.01 5.77 12.23; 5.00 1.44 35.12; 6.25 0.72 35.12; 6.26 0.73 31.84; 5.01 1.45 31.84; 5.01 1.45 28.56; 6.26 0.73 28.56; 6.26 0.72 25.29; 5.00 1.45 25.29; 5.00 1.44 22.02; 6.25 0.72 22.02; 6.25 0.72 18.76; 5.00 1.44 18.76; 5.00 1.44 15.49; 6.25 0.72 15.49; 6.25 0.72 12.25; 5.00 1.44 12.25; 3.75 3.61 35.12; 5.00 2.89 35.12; 5.01 2.89 31.84; 3.76 3.62 31.84; 3.76 3.62 28.56; 5.01 2.89 28.56; 5.00 2.89 25.29; 3.75 3.61 25.29; 3.75 3.61 22.02; 5.00 2.89 22.02; 5.00 2.89 18.76; 3.74 3.61 18.76; 3.74 3.61 15.49; 5.00 2.88 15.49; 5.00 2.88 12.22; 3.74 3.61 12.20; 2.50 5.78 35.12; 3.75 5.06 35.12; 3.76 5.06 31.84; 2.51 5.78 31.84; 2.51 5.78 28.56; 3.76 5.06 28.56; 3.75 5.06 25.29; 2.50 5.78 25.29; 2.50 5.78 22.02; 3.75 5.05 22.02; 3.74 5.05 18.76; 2.49 5.77 18.76; 2.49 5.77 15.49; 3.74 5.05 15.49; 3.74 5.05 12.22; 2.49 5.77 12.25; 2.79 0.89 6.00; 2.79 3.06 7.43; 4.66 1.97 8.86; 6.54 0.89 6.00; -0.96 3.06 7.43; 0.92 1.97 8.87; 0.91 4.14 6.00; 0.91 6.31 7.43; 2.79 5.22 8.86; 4.67 4.14 6.00; -2.84 6.31 7.43; -0.96 5.22 8.87"}, "run_times": ["structure search with the learned potential PET-MAD and D3 (168 atoms): 636 s on 16 vCPUs (AMD EPYC).", "r²SCAN+rVV10 relaxation of the stack in our DFT code (156 atoms): 184 s on 16 vCPUs (AMD EPYC).", "r²SCAN+rVV10 gating of the stack with frozen ions in our DFT code (156 atoms): 226 s on 16 vCPUs (AMD EPYC).", "r²SCAN+rVV10 gating of the stack with relaxed ions in our DFT code (156 atoms): 1,430 s on 16 vCPUs (Intel Xeon).", "r²SCAN+rVV10 dielectric response of the bulk crystal in our DFT code (4 atoms): 15 s on 16 vCPUs (AMD EPYC)."]}